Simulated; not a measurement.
{"formula": "GdTl", "space_group": "P4/mmm", "property": "relaxed structure and formation energy", "method": {"name": "r²SCAN", "program": "our DFT code", "known_error": "On alloys and other crystals with few anions or none in our tests, it missed measured formation enthalpies by 0.05 eV per atom and volumes by 1.5% on average. Its competing phases and elements may have used any of our builds. Put on one zero, their energies agreed within 0.13 meV per atom in nine of ten, but about one magnetic run in fifty ended in another state."}, "notes": ["A learned potential took the relaxation's first steps, and DFT finished it. No distortion of lower symmetry was looked for, except any that an order of spins or orbitals brings, so the crystal may be unstable against one.", "The values with spin–orbit coupling rest on a further run, with no atom moved and the spins started along c. All the others leave it out. In our tests on six compounds, our DFT code and VASP differed by 0.01 eV per atom on average in the coupling's effect on the formation energy.", "Without spin–orbit coupling, which lowers free atoms of Tl, Pb, Bi and Po, the cohesive energy is too high.", "The states at the Fermi level are averaged over about 0.1 eV.", "The formation energy is relative to ferromagnetic hcp Gd and hcp Tl.", "r²SCAN can choose the wrong magnetic order in a metal."], "caution": "Some of these results are doubtful; see the notes after them.", "structure": {"cell": {"a": 3.482, "c": 4.523}, "sites": [["Gd", "1a", 0, 0, 0], ["Tl", "1d", 0.5, 0.5, 0.5]], "relaxed_in": "r²SCAN", "before_relaxation": {"source": "a calculated one from the Materials Project", "space_group": "Pm-3m", "cell": {"a": 3.814}, "sites": [["Gd", "1a", 0, 0, 0], ["Tl", "1b", 0.5, 0.5, 0.5]]}}, "values": {"formation_energy_eV_per_atom": -0.479, "energy_above_hull_meV_per_atom": 0, "cohesive_energy_eV_per_atom": 3.53, "band_gap_eV": 0.0, "states_at_fermi_level_per_eV_per_atom": 0.62, "unenhanced_sommerfeld_coefficient_mJ_per_K2_per_mol_of_atoms": 1.45, "density_g_per_cm3": 10.95, "volume_Å3_per_atom": 27.42, "magnetic_order": "antiferromagnetic", "kind_of_order_is_decided_in_this_method": true, "net_moment_μB_per_formula_unit": 0.0, "formation_energy_with_spin_orbit_eV_per_atom": -0.534, "band_gap_with_spin_orbit_eV": 0.0, "states_at_fermi_level_with_spin_orbit_per_eV_per_atom": 0.54, "dimensions_of_bonding": 3, "is_polar": false, "nearest_neighbours_Å": {"Gd–Tl": 3.34}, "neighbours": {"Gd": "8 Tl at 3.34 Å and 4 Gd at 3.48 Å [cuboctahedron]", "Tl": "8 Gd at 3.34 Å and 4 Tl at 3.48 Å [cuboctahedron]"}, "lowest_mixture_of_other_formulas": [{"formula": "Gd3Tl2", "space_group": "I4/mcm", "share_of_atoms": 0.556, "formation_energy_eV_per_atom": -0.44, "structure_is_by_analogy": true}, {"formula": "Gd3Tl5", "space_group": "Cmcm", "share_of_atoms": 0.444, "formation_energy_eV_per_atom": -0.4, "structure_is_by_analogy": true}], "energy_above_that_mixture_meV_per_atom": -57}, "measured": ["The measured melting point is 1543 K, from the phase diagram, for the crystal whose published structure has space group Pm-3m (assessed by the Alloy Phase Diagram Program)."], "notes_on_the_results": {"notes": ["The hull is built from a list of measured and predicted phases of these elements, in the same method. Most of those were relaxed by a learned potential and then loosely by DFT, which in a few left the potential's cell as it was. Where a further search of such a phase's structure and magnetic order ended lower and lowers the hull, that result counts.", "The crystal's relaxation began in space group Pm-3m with 2 atoms in the primitive cell, and didn't keep that symmetry.", "Learned potentials relaxed some other structures of this formula and put them higher, and DFT didn't calculate them, so one may still be lower."]}, "run_times": {"relaxation_and_ground_state": ["Our DFT code, r²SCAN single point, 8 runs (spin-polarised): from 4 s (2 atoms, 1,458 k-points, light settings) to 13 s (4 atoms, 864 k-points, light settings) on 4 vCPUs, summing to 57 s.", "Our DFT code, r²SCAN relaxation, 5 runs (spin-polarised): from 10 s (2 atoms, 4,000 k-points, 4 steps) to 73 s (4 atoms, 1,960 k-points, 6 steps) on 4 vCPUs, summing to 2.5 min.", "Our DFT code, r²SCAN relaxation (4 atoms, 1,960 k-points, spin-polarised, 6 steps): 4 s on one H100 GPU.", "Our DFT code, r²SCAN single point with band energies (4 atoms, 1,960 k-points, bands at 205 k-points, spin-polarised): 48 s on 4 vCPUs (Intel Xeon 6975P-C).", "Our DFT code, r²SCAN single point with density of states (4 atoms, 1,600 k-points, spin-polarised): 36 s on 4 vCPUs (Intel Xeon).", "Our DFT code, r²SCAN+SOC single point with density of states (4 atoms, 1,600 k-points): 26 min on 4 vCPUs (Intel Xeon Platinum 8259CL).", "Together these used 2.0 vCPU-hours and 4 s of an H100."]}}